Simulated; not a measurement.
{"formula": "Sc6As2TeSe3", "space_group": "C2/m", "property": "orbital make-up of the electronic states", "method": {"name": "r²SCAN, with Löwdin's projections of the states", "program": "our DFT code", "known_error": "In our tests on 61 crystals, our DFT code and VASP agreed within 0.05 eV on a centre and 1 point on a share nine times in ten, but another choice of orbitals often changes a share by 10 to 60% of itself, and typically moves a centre by 0.1 eV, or by 0.3 for an early metal's d and 0.7 for a metal's p."}, "notes": ["Our DFT code projects the states on free atoms' orbitals, made orthogonal by Löwdin's method, and our own script averages over energy, so counts and shares are approximate.", "A shell's centre is the mean energy of the middle 80% of its filled states, over all its element's atoms, and its marks are the means around their 10% and 90% points. Its count includes its share of the bonds, so a formally empty shell has one too.", "Energies are from the Fermi level, and states are counted down to −17 eV. A shell may have gaps between its marks, so its centre is a mean and needn't be a level. Weight in a distant band can pull a mark far out, and the centre too.", "Densities of states are of both spins, and are converged to about 5%, except beside narrow peaks and in dips. Those at the Fermi level are averaged over about 0.1 eV, so beside a steep edge they take in its tail.", "The rest of the states lies in shells that aren't named, such as most elements' outer s, or in no orbital, as between the atoms. Most metals' empty p shells aren't projected on, so their neighbours' counts and shares take in part of that weight.", "The d shell of Sc is wide enough to take in part of the neighbours' states, so its weight in the filled states and at the Fermi level can be too high.", "These states are calculated without spin–orbit coupling, which would split Se 4p and Te 5p."], "values": {"filled_shells": {"Sc 3d": {"electrons_per_atom": 1.9, "centre_eV": -3.17, "lower_mark_eV": null, "upper_mark_eV": -0.3}, "As 4s": {"electrons_per_atom": 1.6, "centre_eV": -11.76, "lower_mark_eV": -12.1, "upper_mark_eV": -11.0}, "As 4p": {"electrons_per_atom": 4.1, "centre_eV": -3.61, "lower_mark_eV": -5.4, "upper_mark_eV": -2.7}, "Te 5s": {"electrons_per_atom": 1.7, "centre_eV": -12.84, "lower_mark_eV": -13.1, "upper_mark_eV": -11.7}, "Te 5p": {"electrons_per_atom": 4.7, "centre_eV": -4.39, "lower_mark_eV": -6.1, "upper_mark_eV": -2.9}, "Se 4p": {"electrons_per_atom": 4.8, "centre_eV": -5.0, "lower_mark_eV": -6.3, "upper_mark_eV": -3.6}}, "states_at_the_fermi_level_per_eV_per_atom": 0.42, "mean_states_per_eV_per_atom_in_ranges_from_the_fermi_level": {"−1.5 to 0 eV": 0.22, "−0.3 to 0 eV": 0.37, "0 to 0.3 eV": 0.52, "0 to 1.5 eV": 1.15}, "shares_at_the_fermi_level_percent": {"Sc 3d": 89, "Se 4p": 3, "As 4p": 1, "Te 5p": 1, "the rest": 6}, "states_at_the_fermi_level_per_eV_per_atom_of_its_element": {"Sc 3d": 0.75, "As 4s": 0.003, "As 4p": 0.035, "Te 5s": 0.004, "Te 5p": 0.06, "Se 4p": 0.045}}, "structure": {"cell": {"a": 17.082, "b": 3.916, "c": 7.863, "beta": 103.08}, "sites": [["Sc", "4i", 0.1716, 0, 0.5759], ["Sc", "4i", 0.1758, 0, 0.1075], ["Sc", "4i", 0.4928, 0, 0.7232], ["As", "4i", 0.3326, 0, 0.664], ["Te", "2a", 0, 0, 0], ["Se", "2c", 0, 0, 0.5], ["Se", "4i", 0.3374, 0, 0.1645]], "relaxed_in": "r²SCAN", "starting_structure": "a calculated one from the Alexandria database"}, "ground_state": {"method": "r²SCAN", "program": "our DFT code", "energy_above_hull_meV_per_atom": 37, "magnetic_order": "none"}, "notes_on_the_results": {"notes": ["Part of Sc 3d lies far down, among the s bands, which pull its lower mark down to −8.2 eV, so that isn't given as a value.", "Within 1.5 eV of the Fermi level the density of states, per eV and atom and averaged over about 0.1 eV, is highest (2.24) at the upper end of that range. Within 1.5 eV of the Fermi level it is lowest (0.014) at the lower end of that range."]}, "run_times": {"this_property": ["Our DFT code, r²SCAN single point with density of states (12 atoms, 405 k-points, 2,601-point k-mesh for the density of states): 89 s on 16 vCPUs (AMD EPYC)."]}}